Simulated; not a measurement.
{"formula": "Ag6TiF12", "space_group": "R-3", "property": "electric field gradients and quadrupole couplings", "method": {"name": "r²SCAN", "program": "dft", "known_error": "In our tests on 74 crystals, none a known magnet or with a U, 83 quadrupole couplings lay typically 10% from the measured ones, but small ones can be far off, and in four salts with nearly degenerate d orbitals Fe's Mössbauer splittings were mostly 1.6 to 3 times too large."}, "notes": ["The gradients are for atoms at rest. Vzz is the tensor's principal value of largest size. A coupling is the size of eQVzz/h, for the isotope's tabulated quadrupole moment Q (Stone, IAEA, INDC(NDS)-0833, 2021). A site's number counts its element's sites in the structure's order.", "The gradients are those of the magnetic state, whose order, uneven filling of the orbitals or slight distortion can give a site a gradient or an asymmetry that the structure's symmetry forbids. Where it makes a site's atoms differ, the largest is given. An NQR line leaves out the hyperfine field of that order, which would split it.", "The remaining notes are on the crystal's structure and ground state.", "Without a U, r²SCAN can turn an insulating oxide or halide with moments into a metal.", "r²SCAN can give a metal moments that are too large, or that the real one lacks, and can choose the wrong order."], "caution": "Some of these results are doubtful; see the notes after them.", "values": {"sites": {"Ag": {"Vzz_1e21_V_per_m2": 2.87, "asymmetry": 0.22}, "Ti": {"Vzz_1e21_V_per_m2": 0.82, "asymmetry": 0.0, "Vzz_axis": "along c", "isotope": "49Ti", "quadrupole_coupling_size_MHz": 4.9, "highest_NQR_line_MHz": 1.05}, "F1": {"Vzz_1e21_V_per_m2": 6.19, "asymmetry": 0.5}, "F2": {"Vzz_1e21_V_per_m2": 4.81, "asymmetry": 0.35}}}, "structure": {"cell": {"a": 10.072, "c": 9.614}, "sites": [["Ag", "18f", 0.0414, 0.2464, 0.65], ["Ti", "3a", 0, 0, 0], ["F", "18f", 0.021, 0.234, 0.3993], ["F", "18f", 0.0558, 0.1742, 0.8899]], "relaxed_in": "r²SCAN", "starting_structure": "a calculated one from the Alexandria database"}, "ground_state": {"method": "r²SCAN", "program": "dft", "energy_above_hull_meV_per_atom": 7, "magnetic_order": "ferromagnetic"}, "notes_on_the_results": {"notes": ["At Ag, F1 and F2, a coarser mesh of k-points may change the gradient by up to a quarter, or by 0.04 × 10²¹ V/m² where it is small.", "The remaining notes are on the crystal's structure and ground state.", "The ground state's Fermi level lies about 0.3 eV below a gap of about 1.8 eV, with 2 holes between them for every 19 atoms."]}, "run_times": {"this_property": ["r²SCAN single point with electric field gradients, 2 runs (19 atoms, spin-polarised): 42 s (320 k-points) and 90 s (800 k-points) on 16 vCPUs (AMD EPYC)."]}}